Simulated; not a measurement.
{"fragment": "NO", "formula": "NO", "face": "γ-TiAl(110)", "about": "Part of a network of reactions for the thermal atomic layer deposition of TiAl on itself. The slab was cut from the crystal at rev-vdW-DF2's lattice (a = 2.808, c = 4.064 Å), and is 8.4 Å thick, with its lowest 57% of atoms held and Al outermost. Its indices are those of the usual four-atom cell, whose a is √2 times that one. In rev-vdW-DF2 it had the lowest surface energy, by only 1 to 3%, of 8 endings of 5 low-index faces that aren't polar, each in its smallest cell, at chemical potentials midway between those of the film's equilibria with its two neighbouring solids. In rev-vdW-DF2's tests of this slab with Cl, CO and an adatom, a finer k-mesh than the energies' moved an energy of adsorption by up to 0.02 eV (1.3%), a wider cell (where the site was the same) by 0.02 eV (1.4%), and more held layers by 0.09 eV (6.0%), where the percentages are of those energies' mean size. The film is taken to be this form of the crystal, though it may grow in another, or be amorphous. The clean slab has no moment in rev-vdW-DF2, but r²SCAN+rVV10 has a magnetic state that is 5 meV an atom lower, which isn't used.", "method": "Plane-wave PAW DFT. rev-vdW-DF2 made the structures and vibrations, from starts that learned potentials proposed, and r²SCAN+rVV10, optB88-vdW and RPBE are single points on those structures. optB88-vdW is close kin to rev-vdW-DF2, so their agreement shows little, and RPBE has no dispersion, so it binds large fragments too weakly. A star marks what is adsorbed. Each fragment is alone in its cell on a clean face, where a film that grows is crowded and rough. Energies are electronic, with no zero-point energy unless they say so. The slab is Al48Ti36, with its lowest 48 atoms held, in a cell of 1.37 nm² by 22.5 Å, with a dipole correction. Its k-mesh is 2×2 shifted for structures and 3×3 for energies, which are extrapolated from a Gaussian smearing of 0.2 eV. Each energy had a search for lower electronic states. rev-vdW-DF2's also tested for a magnet, and the other methods have spin only where it found one. Free molecules and solids were relaxed in rev-vdW-DF2 too, in cells and meshes of their own, and each method has one cutoff for them and the slab. Atoms count as bonded within 1.22 times the sum of their covalent radii plus 0.1 Å, and hollows of different stacking aren't told apart. Wavenumbers are with the slab held still, so by the reduced mass the stretch of a bond to one of its atoms is too low, by up to about half where that atom is much the lighter.", "search": "The learned potential PET-MAD relaxed 40 starts, which were made by docking it at random sites. It then tried 16 changes to the lowest. Another learned potential relaxed 48 more starts. DFT relaxed 2 of the proposed structures.", "known_errors": ["Against 9 binding energies of H, O and small molecules on Ru, Rh and Ir, derived from measurements, the mean absolute error was 0.33 eV (29% of the mean size) in rev-vdW-DF2, 0.49 (43%) in r²SCAN+rVV10, 0.33 (29%) in optB88-vdW and 0.29 (25%) in RPBE. In rev-vdW-DF2, all of them were too strong. RPBE's error is mostly that of NH₃ and two alkanes, which it binds too weakly or not at all. In rev-vdW-DF2, 7 differences between them of over 0.2 eV (0.61 on average) were 25% off, and 100% had the right sign. So rev-vdW-DF2 missed our pass mark (0.2 eV and 25%, with differences under 50% off and 85% right in sign). Trends between faces are barely tested. No measured case had a halogen, a precursor or a large ligand, or was on Mo or a compound.", "A random 75 early fragments were searched again, about three times as hard and from another seed. In rev-vdW-DF2 that found a state over 0.1 eV lower (3% of a mean formation energy) in 6 of them, by at most 0.8 eV. The larger ones among them had had about 50 to 65 starts on PET-MAD, where later ones have 112."], "first_starts_that_became_something_else_on_PET-MAD": {"N* + O*": 23}, "adsorption_energy_eV": {"reaction": "NO(g) → NO*", "unpaired_electrons_in_the_gas": 1, "rev-vdW-DF2": -3.87, "r²SCAN+rVV10": -3.88, "optB88-vdW": -3.94, "RPBE": -2.85, "range": "1.09 eV, 30% of their mean size (0.07 eV without RPBE)", "signs": "agree"}, "formation_energy_eV": {"reaction": "NH3(g) + H2O(g) → NO* + 2.5 H2(g)", "rev-vdW-DF2": 0.35, "r²SCAN+rVV10": 0.58, "optB88-vdW": 0.16, "RPBE": 1.25, "range": "1.09 eV, 186% of their mean size (0.42 eV without RPBE)", "signs": "agree"}, "desorption": {"about": "Whole, by detailed balance with an ideal gas, assuming that every collision sticks with no barrier, on 15 sites a nm². It may react sooner. The adsorbate's atoms vibrate harmonically on a rigid slab, with imaginary modes and those under 50 cm⁻¹ raised to that, which understates the entropy of what is loosely bound.", "°C": [200, 300, 400], "rev-vdW-DF2_zero_point_change_on_adsorbing_eV": 0.05, "free_energy_of_adsorption_at_10_Pa_eV": {"rev-vdW-DF2": [-2.6, -2.34, -2.08], "r²SCAN+rVV10": [-2.61, -2.35, -2.09], "optB88-vdW": [-2.67, -2.41, -2.15], "RPBE": [-1.58, -1.32, -1.06]}, "log10_rate_constant_per_s": {"rev-vdW-DF2": [-23.5, -16.4, -11.5], "r²SCAN+rVV10": [-23.7, -16.5, -11.6], "optB88-vdW": [-24.3, -17.1, -12.0], "RPBE": [-12.6, -7.5, -3.8], "range": [11.7, 9.6, 8.2], "range_without_RPBE": [0.8, 0.7, 0.5]}}, "in_rev-vdW-DF2": {"bonded": "N to 1 Al and 2 Ti; O to 1 Al and 1 Ti", "bonds_to_the_slab_Å": {"N1–Al(s)": [1.92], "N1–Ti(s)": [1.97, 2.09], "O2–Al(s)": [1.88], "O2–Ti(s)": [2.14]}, "own_bonds_Å": {"N1–O2": 1.44}, "bader_charge_e": -2.1, "bader_charges_e": {"N1": -1.12, "O2": -0.97}, "work_function_eV": {"clean": 4.29, "with_it": 4.26}, "d_band_centre_of_the_bonded_atoms_when_clean_eV": 1.13, "largest_move_of_a_slab_atom_Å": 0.35, "wavenumbers_cm-1": "257 295 358 427 543 801", "poses_and_their_eV_above_it_on_the_structures_mesh": [["N to 1 Al and 2 Ti; O to 1 Al and 1 Ti", 0.0], ["N to 2 Al and 2 Ti; O to 1 Al", 0.27]], "structure_Å": "N1 0.00 0.00 0.12; O2 -0.99 -0.84 0.75; Ti(s) -0.38 -1.62 -1.15; Ti(s) -0.39 1.26 -1.35; Al(s) 1.90 -0.24 0.18; Al(s) -2.68 -0.25 0.19"}, "run_times": ["a search for a fragment's poses with the learned potential PET-MAD (86 atoms): 271 s on 16 vCPUs (AMD EPYC).", "relaxations with a learned potential, and not DFT (86 atoms): 5 s on one shared H100.", "rev-vdW-DF2 relaxation of a slab, 3 runs (84 to 86 atoms): 24 to 71 s each on 16 vCPUs (AMD EPYC, Intel Xeon).", "rev-vdW-DF2 single point on a slab, with a search for lower electronic states, 3 runs (84 to 86 atoms): 16 to 269 s each on 16 vCPUs (AMD EPYC).", "r²SCAN+rVV10 single point on a slab, with a search for lower electronic states, 2 runs (84 to 86 atoms): 80 to 114 s each on 16 vCPUs (AMD EPYC).", "optB88-vdW single point on a slab, with a search for lower electronic states, 2 runs (84 to 86 atoms): 35 to 55 s each on 16 vCPUs (AMD EPYC).", "RPBE single point on a slab, with a search for lower electronic states, 2 runs (84 to 86 atoms): 23 to 30 s each on 16 vCPUs (AMD EPYC).", "rev-vdW-DF2 force constants of an adsorbate by finite differences in the DFT code (86 atoms): 271 s on 16 vCPUs (Intel Xeon)."]}